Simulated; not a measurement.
{"stack_from_the_bottom_up": "Ir(111) | 4 atomic planes of Mo(110) | Ir(111)", "subject": "The electrical resistance and the adhesion of a thin crystalline layer between two conductors, as at the floor of a via in a chip's wiring.", "series": ["Conductors on both sides of 4 atomic planes of Mo(110) (what changes is the conductor, and with it the match of the lattices)", "Films of Mo(110) between two crystals of Ir(111) (what changes is the film's thickness)", "Liners between two crystals of Ir(111) (what changes is the liner, which is one sheet, a film of about 1 nm, or a few such films)"], "method": {"structure": "Plane-wave PAW r²SCAN in our DFT code, at 0 K, with a smooth cutoff centred on 570 eV and no spin–orbit coupling. The slab has 206 atoms and 97 Å², with vacuum beyond it and a dipole correction. Its crystals share one plane lattice, at which each bulk was relaxed along the normal. Each lead's outer planes keep that bulk's spacing, and the upper ones move as one block. The rest was relaxed with 10 k-points in the plane and 0.2 eV of Gaussian smearing, without spin.", "search": "The learned potentials PET-MAD-XS and PET-MAD proposed forms, in 360 relaxations and short anneals. Those varied each crystal's translation and twin, and the number of each lead's atoms at its face (by whole formula units), which come from or go to its bulk. 2 of 2 independent searches ended within 0.01 J/m² of PET-MAD's lowest. r²SCAN relaxed 4 forms, and the lowest that kept both leads' crystals whole is given, whose start PET-MAD had put 0.01 J/m² over its own. The faces, their terminations and orientation, and the repeat were chosen, and not searched. The interfaces were kept sharp, so mixing and reaction weren't tried.", "resistance": "Landauer transmission at zero bias between two semi-infinite perfect crystals, from plane-wave PAW DFT in our DFT code, in r²SCAN, PBEsol, LAK (the meta-GGA of Lebeda, Aschebrock and Kümmel) and PBEsol+SOC (with spin–orbit coupling), all on one structure. The junction's potential comes from a slab of 356 atoms, with about 15 Å or more of each crystal, k-points that span 38 Å or more, a Gaussian smearing of 0.1 eV and no search for lower electronic states. Each crystal's potential comes from a bulk run of its own. The plane waves fade out smoothly around 570 eV in r²SCAN, 330 eV in PBEsol, 570 eV in LAK and 330 eV in PBEsol+SOC. The conductance per area, G, is averaged over the electrons' energies at 300 K, with the atoms at rest, and is summed over 50 inequivalent k-points in r²SCAN, on a fixed mesh of 12×8. With G₁ and G₂ the perfect crystals' ballistic conductances, the specific resistance is 1/G − (1/G₁ + 1/G₂)/2, a formula that takes the arriving electrons' directions to be randomised. 1 fΩ m² is 10⁻¹⁵ Ω m².", "adhesion": "The work of adhesion parts two materials. A bare lead is left with a perfect, pure face, for which any atoms come from or go to its bulk, and a film stays on its other side. The stack has the same layers from both ends, so only its upper side was parted. Each half keeps the stack's plane lattice, and was shaken and relaxed by r²SCAN, with no search for reconstructions. The energies are single points with 18 k-points and 0.15 eV of smearing, extrapolated to none, each with a search for lower electronic states, which tries other magnetic orders in r²SCAN only. PBEsol and RPBE use r²SCAN's structures, scaled evenly to their own mean volume of the two leads."}, "checks_and_errors": {"resistance": "This method missed its lab check. On sharp joins of 27 pairs of elemental metals, the main method differed from the resistances measured in cold, mostly sputtered multilayers by a factor of 1.8 on average, with 16 too high, and several off by over threefold. A magnet counted by a quarter of the sum of its two spins' resistances. Without the 4 pairs that mix most in those samples the mean factor was 1.6. Where two pairs' measurements differ by over 75%, it ordered them rightly 83% of the time. Through a layer of h-BN it was many orders of magnitude under the one measurement, whose transferred sheet may not have been in clean contact. We found no usable measurement for a conducting liner, a residue or a compound's join. As a second code, SIESTA with TBtrans repeated 88 of our smaller junctions in PBEsol, on the same structures and by the same formula. Of those, 53 had a liner or residue, and 81 were drawn at random. It gave no result on 2 more. It hadn't finished 2 more. Our DFT code's whole resistance differed from SIESTA's by a median 1.9%, and by at most 17%.", "adhesion": "Works of adhesion missed our lab check, on 12 similar pairs, nearly all with Cu. Clean cells at 0 K differed from the measurements, most of which were made hot, by 99% of their size on average (10 too high).", "our_tests_of_these_stacks": "In 12 stacks, longer leads with refined k-points moved the resistance by under 4%, but by 9% through graphene. In eight, denser k-points moved the work by under 1%. Relaxing 4 Å more of each lead moved the work by up to 3%, and the resistance by up to 4% in six joins and by 5, 9 and 21% through three crystalline films. In 11 such stacks drawn at random, a search of twice the effort from another seed found a form over 0.01 J/m² lower once, by 0.08 J/m². The match matters more: Mo(001) | TiN(001) | Mo(001) had about three times the resistance and twice the adhesion with Mo[100] along TiN[110], atom for atom, as with their cube axes aligned, at 8:9 cells.", "limits": "The film has no vacancies or grain boundaries, and its atoms are at rest, so it lacks a real film's own resistivity, and its resistance needn't rise with its thickness. A real liner is often amorphous, off its formula or oxidised. A small repeat has no widely spaced misfit dislocations, and fixes the crystals' orientation and strain."}, "layers_in_r²SCAN": {"lower Ir": {"crystal": "fcc", "surface_cells": 15, "principal_strains_in_the_plane_percent": [0.7, 0.0], "strain_along_the_normal_percent": -0.2}, "Mo": {"crystal": "bcc", "surface_cells": 14, "principal_strains_in_the_plane_percent": [-0.1, -1.4], "height_from_its_lowest_atom_to_its_highest_A": 6.86, "mean_and_largest_distance_of_an_atom_from_its_crystal's_site_A": [0.08, 0.23], "least_angle_between_its_closest_rows_and_those_of_the_crystal_below_deg": 11}, "upper Ir": {"crystal": "fcc", "surface_cells": 15, "principal_strains_in_the_plane_percent": [0.7, 0.0], "strain_along_the_normal_percent": -0.2, "least_angle_between_its_closest_rows_and_those_of_the_crystal_below_deg": 11, "orientation": "the lower lead's"}, "atoms_added_to_the_lower_and_the_upper_lead's_perfect_face": [0, 0]}, "resistance": {"by_method": {"r²SCAN": {"specific_resistance_fOhm_m2": 1.68, "conductance_per_fOhm_m2": 0.4526, "perfect_crystal's_ballistic_conductance_per_fOhm_m2": 1.89, "percent_of_channels_reflected": 76.0, "change_in_the_resistance_on_every_other_k_point_percent": -0.9}, "PBEsol": {"specific_resistance_fOhm_m2": 1.57, "conductance_per_fOhm_m2": 0.4774, "perfect_crystal's_ballistic_conductance_per_fOhm_m2": 1.91, "percent_of_channels_reflected": 75.0, "change_in_the_resistance_on_every_other_k_point_percent": -0.3}, "LAK": {"specific_resistance_fOhm_m2": 1.81, "conductance_per_fOhm_m2": 0.4263, "perfect_crystal's_ballistic_conductance_per_fOhm_m2": 1.85, "percent_of_channels_reflected": 77.0, "change_in_the_resistance_on_every_other_k_point_percent": -1.8}, "PBEsol+SOC": {"specific_resistance_fOhm_m2": 1.68, "conductance_per_fOhm_m2": 0.448, "perfect_crystal's_ballistic_conductance_per_fOhm_m2": 1.8, "percent_of_channels_reflected": 75.1, "change_in_the_resistance_on_every_other_k_point_percent": -0.5}}, "range_across_methods_as_percent_of_their_mean": 13.9, "what_it_adds_to_a_via_of_10_by_10_nm_in_r²SCAN_ohm": 16.8}, "adhesion": {"Mo | upper Ir": {"work_of_adhesion_J_m2": {"r²SCAN": 5.16, "PBEsol": 5.39, "RPBE": 4.39}, "work_functions_of_the_parted_faces_in_r²SCAN_eV": {"lower half": 4.6, "upper half": 5.56}}}, "with_copper_for_comparison": {"Cu(111) | 4 atomic planes of Mo(110) | Cu(111)": {"specific_resistance_fOhm_m2": {"r²SCAN": 1.44, "PBEsol": 1.34, "LAK": 1.55}, "work_of_adhesion_J_m2": {"r²SCAN": 3.59, "PBEsol": 3.83, "RPBE": 2.86}}}, "bonds_and_charges_in_r²SCAN": {"lower Ir | Mo": {"spacing_of_the_two_first_layers_A": 2.29, "their_ranges_of_heights_A": [0.19, 0.13], "pairs_of_the_two_materials": {"Ir-Mo": {"shortest_A": 2.49, "within_3.43_A": {"per_nm2": 46.5, "mean_A": 2.87}}}, "atoms_at_the_interface": {"lower Ir": {"Ir": {"atoms": 15, "mean_bader_charge_e": -0.31}}, "Mo": {"Mo": {"atoms": 14, "mean_bader_charge_e": 0.32}}}}, "Mo | upper Ir": {"spacing_of_the_two_first_layers_A": 2.29, "their_ranges_of_heights_A": [0.14, 0.2], "pairs_of_the_two_materials": {"Mo-Ir": {"shortest_A": 2.49, "within_3.43_A": {"per_nm2": 46.5, "mean_A": 2.87}}}, "atoms_at_the_interface": {"Mo": {"Mo": {"atoms": 14, "mean_bader_charge_e": 0.32}}, "upper Ir": {"Ir": {"atoms": 15, "mean_bader_charge_e": -0.31}}}}, "the leads' deeper relaxed planes": {"lower Ir": {"Ir": {"atoms": 30, "mean_bader_charge_e": 0.0}}, "upper Ir": {"Ir": {"atoms": 30, "mean_bader_charge_e": 0.0}}}, "net_bader_charge_e_per_nm2": {"lower Ir": -4.9, "Mo": 9.8, "upper Ir": -4.9}}, "structure": {"about": "The relaxed slab. Its first 30 atoms and its next 30 are perfect crystal, which the lower and the upper lead continue.", "cell_A": [[8.1663, 0.0, 0.0], [1.4116, 11.8504, 0.0], [0.0, 0.0, 43.0]], "atoms_A": [["Ir", 2.729, 3.168, 8.715], ["Ir", 1.378, 5.539, 8.715], ["Ir", 8.193, 7.909, 8.715], ["Ir", 6.842, 10.279, 8.715], ["Ir", 4.08, 0.798, 8.715], ["Ir", 5.451, 3.168, 8.715], ["Ir", 4.1, 5.539, 8.715], ["Ir", 2.749, 7.909, 8.715], ["Ir", 1.398, 10.279, 8.715], ["Ir", 6.802, 0.798, 8.715], ["Ir", 8.173, 3.168, 8.715], ["Ir", 6.822, 5.539, 8.715], ["Ir", 5.471, 7.909, 8.715], ["Ir", 4.12, 10.279, 8.715], ["Ir", 1.358, 0.798, 8.715], ["Ir", 1.37, 3.961, 6.5], ["Ir", 8.185, 6.331, 6.5], ["Ir", 6.834, 8.701, 6.5], ["Ir", 5.483, 11.071, 6.5], ["Ir", 2.721, 1.591, 6.5], ["Ir", 4.092, 3.961, 6.5], ["Ir", 2.741, 6.331, 6.5], ["Ir", 1.39, 8.701, 6.5], ["Ir", 8.205, 11.071, 6.5], ["Ir", 5.443, 1.591, 6.5], ["Ir", 6.814, 3.961, 6.5], ["Ir", 5.463, 6.331, 6.5], ["Ir", 4.112, 8.701, 6.5], ["Ir", 2.761, 11.071, 6.5], ["Ir", 8.165, 1.591, 6.5], ["Ir", 0.764, 1.334, 33.339], ["Ir", 7.579, 3.704, 33.339], ["Ir", 6.228, 6.074, 33.339], ["Ir", 4.877, 8.444, 33.339], ["Ir", 3.526, 10.814, 33.339], ["Ir", 3.486, 1.334, 33.339], ["Ir", 2.135, 3.704, 33.339], ["Ir", 0.784, 6.074, 33.339], ["Ir", 7.599, 8.444, 33.339], ["Ir", 6.249, 10.814, 33.339], ["Ir", 6.208, 1.334, 33.339], ["Ir", 4.857, 3.704, 33.339], ["Ir", 3.506, 6.074, 33.339], ["Ir", 2.155, 8.444, 33.339], ["Ir", 8.971, 10.814, 33.339], ["Ir", 2.123, 0.542, 35.554], ["Ir", 0.772, 2.912, 35.554], ["Ir", 7.588, 5.282, 35.554], ["Ir", 6.237, 7.652, 35.554], ["Ir", 4.886, 10.022, 35.554], ["Ir", 4.845, 0.542, 35.554], ["Ir", 3.494, 2.912, 35.554], ["Ir", 2.143, 5.282, 35.554], ["Ir", 8.959, 7.652, 35.554], ["Ir", 7.608, 10.022, 35.554], ["Ir", 7.567, 0.542, 35.554], ["Ir", 6.216, 2.912, 35.554], ["Ir", 4.866, 5.282, 35.554], ["Ir", 3.515, 7.652, 35.554], ["Ir", 2.164, 10.022, 35.554], ["Ir", 6.874, 0.755, 15.354], ["Ir", 5.474, 3.182, 15.44], ["Ir", 3.978, 5.487, 15.407], ["Ir", 2.764, 7.966, 15.283], ["Ir", 1.463, 10.282, 15.419], ["Ir", 1.37, 0.78, 15.464], ["Ir", 8.159, 3.177, 15.34], ["Ir", 6.778, 5.566, 15.396], ["Ir", 5.433, 7.834, 15.3], ["Ir", 4.242, 10.277, 15.347], ["Ir", 4.197, 0.78, 15.43], ["Ir", 2.659, 3.127, 15.47], ["Ir", 1.308, 5.593, 15.323], ["Ir", 8.213, 7.933, 15.311], ["Ir", 6.93, 10.203, 15.365], ["Ir", 5.45, 1.605, 13.131], ["Ir", 4.081, 3.944, 13.149], ["Ir", 2.724, 6.327, 13.124], ["Ir", 1.409, 8.697, 13.082], ["Ir", 8.233, 11.058, 13.126], ["Ir", 8.17, 1.587, 13.14], ["Ir", 6.794, 3.962, 13.108], ["Ir", 5.438, 6.291, 13.108], ["Ir", 4.137, 8.712, 13.104], ["Ir", 2.807, 11.069, 13.135], ["Ir", 2.741, 1.585, 13.162], ["Ir", 1.356, 3.964, 13.146], ["Ir", 8.161, 6.321, 13.081], ["Ir", 6.842, 8.671, 13.112], ["Ir", 5.529, 11.09, 13.128], ["Ir", 4.086, 2.375, 10.916], ["Ir", 2.729, 4.741, 10.912], ["Ir", 1.38, 7.118, 10.895], ["Ir", 8.204, 9.488, 10.899], ["Ir", 5.46, 0.014, 10.91], ["Ir", 6.819, 2.378, 10.91], ["Ir", 5.441, 4.737, 10.901], ["Ir", 4.099, 7.115, 10.903], ["Ir", 2.765, 9.497, 10.899], ["Ir", 0.01, 0.007, 10.915], ["Ir", 1.373, 2.375, 10.924], ["Ir", 8.178, 4.742, 10.901], ["Ir", 6.813, 7.115, 10.895], ["Ir", 5.487, 9.495, 10.903], ["Ir", 2.731, 0.013, 10.916], ["Mo", 6.977, 4.136, 17.627], ["Mo", 5.987, 1.667, 17.66], ["Mo", 6.46, 11.068, 17.72], ["Mo", 5.678, 8.556, 17.687], ["Mo", 4.996, 6.013, 17.659], ["Mo", 4.0, 3.42, 17.675], ["Mo", 2.943, 0.832, 17.673], ["Mo", 3.344, 10.07, 17.666], ["Mo", 2.66, 7.525, 17.732], ["Mo", 1.892, 5.003, 17.711], ["Mo", 0.935, 2.511, 17.669], ["Mo", 8.097, 0.003, 17.648], ["Mo", 8.578, 9.29, 17.617], ["Mo", 7.894, 6.672, 17.597], ["Mo", 8.476, 4.63, 19.911], ["Mo", 7.546, 2.092, 19.907], ["Mo", 8.021, 11.408, 19.904], ["Mo", 7.163, 8.87, 19.903], ["Mo", 6.339, 6.341, 19.911], ["Mo", 5.459, 3.812, 19.911], ["Mo", 4.514, 1.288, 19.916], ["Mo", 4.996, 10.577, 19.891], ["Mo", 4.155, 8.019, 19.898], ["Mo", 3.331, 5.464, 19.926], ["Mo", 2.423, 2.926, 19.929], ["Mo", 1.476, 0.393, 19.911], ["Mo", 1.98, 9.711, 19.913], ["Mo", 1.146, 7.172, 19.911], ["Mo", 1.794, 5.062, 22.152], ["Mo", 0.934, 2.526, 22.147], ["Mo", -0.003, -0.008, 22.144], ["Mo", 8.645, 9.304, 22.143], ["Mo", 7.809, 6.761, 22.145], ["Mo", 6.975, 4.219, 22.14], ["Mo", 6.067, 1.685, 22.142], ["Mo", 6.532, 11.001, 22.125], ["Mo", 5.624, 8.465, 22.127], ["Mo", 4.8, 5.91, 22.156], ["Mo", 3.959, 3.353, 22.165], ["Mo", 3.03, 0.79, 22.137], ["Mo", 3.496, 10.117, 22.142], ["Mo", 2.617, 7.589, 22.144], ["Mo", 3.279, 5.368, 24.381], ["Mo", 2.49, 2.857, 24.336], ["Mo", 1.555, 0.416, 24.391], ["Mo", 1.982, 9.806, 24.425], ["Mo", 1.067, 7.276, 24.457], ["Mo", 8.55, 4.659, 24.434], ["Mo", 7.618, 2.091, 24.402], ["Mo", 8.023, 11.424, 24.384], ["Mo", 7.058, 8.923, 24.348], ["Mo", 6.29, 6.395, 24.317], ["Mo", 5.605, 3.845, 24.385], ["Mo", 4.597, 1.236, 24.382], ["Mo", 4.955, 10.506, 24.38], ["Mo", 3.961, 7.914, 24.399], ["Ir", 4.735, 3.714, 26.715], ["Ir", 3.551, 6.147, 26.753], ["Ir", 2.196, 8.406, 26.659], ["Ir", 8.987, 10.81, 26.711], ["Ir", 6.191, 1.352, 26.587], ["Ir", 7.513, 3.696, 26.638], ["Ir", 6.218, 6.025, 26.775], ["Ir", 5.0, 8.497, 26.636], ["Ir", 3.502, 10.793, 26.618], ["Ir", 0.694, 1.38, 26.693], ["Ir", 2.052, 3.781, 26.678], ["Ir", 0.759, 6.044, 26.745], ["Ir", 7.673, 8.394, 26.735], ["Ir", 6.311, 10.859, 26.577], ["Ir", 3.367, 1.354, 26.632], ["Ir", 6.169, 2.913, 28.918], ["Ir", 4.841, 5.275, 28.952], ["Ir", 3.538, 7.691, 28.948], ["Ir", 2.183, 10.019, 28.946], ["Ir", 7.561, 0.549, 28.911], ["Ir", 0.743, 2.927, 28.927], ["Ir", 7.568, 5.284, 28.974], ["Ir", 6.253, 7.66, 28.93], ["Ir", 4.895, 10.038, 28.906], ["Ir", 2.114, 0.527, 28.924], ["Ir", 3.448, 2.895, 28.928], ["Ir", 2.136, 5.313, 28.943], ["Ir", 8.982, 7.66, 28.973], ["Ir", 7.62, 10.023, 28.905], ["Ir", 4.824, 0.547, 28.891], ["Ir", 7.557, 2.126, 31.139], ["Ir", 6.212, 4.485, 31.156], ["Ir", 4.879, 6.868, 31.152], ["Ir", 3.536, 9.246, 31.154], ["Ir", 2.157, 11.605, 31.142], ["Ir", 2.106, 2.119, 31.144], ["Ir", 0.774, 4.495, 31.155], ["Ir", 7.597, 6.865, 31.159], ["Ir", 6.249, 9.243, 31.141], ["Ir", 4.891, 11.607, 31.137], ["Ir", 4.834, 2.119, 31.138], ["Ir", 3.49, 4.489, 31.151], ["Ir", 2.164, 6.868, 31.16], ["Ir", 8.965, 9.241, 31.152], ["Ir", 7.605, 11.609, 31.13]]}, "run_times": ["r²SCAN relaxation of a bulk crystal, in our DFT code, 2 runs (1 atoms): 5 to 6 s each on 8 vCPUs (AMD EPYC).", "r²SCAN relaxation of the bulk crystals on their common plane lattice, in our DFT code (1 atoms): 76 s on 16 vCPUs (AMD EPYC).", "search for the stack's forms with the learned potentials PET-MAD-XS and PET-MAD, 2 runs (206 atoms): 864 to 1,646 s each on 16 vCPUs (AMD EPYC).", "r²SCAN relaxation of the stack, in our DFT code, 4 runs (205 to 206 atoms): 1,250 to 4,676 s each on 32 vCPUs (Intel Xeon).", "r²SCAN single point of a strained bulk crystal, in our DFT code (1 atoms): 92 s on 16 vCPUs (AMD EPYC).", "r²SCAN single point, in our DFT code, 2 runs (131 to 206 atoms): 122 to 214 s each on one H100.", "r²SCAN relaxation of one of the parted halves, in our DFT code (131 atoms): 717 s on 32 vCPUs (Intel Xeon).", "r²SCAN single point, in our DFT code, in which at least one calculation stopped for want of memory: 747 s on 32 vCPUs (AMD EPYC).", "PBEsol relaxation of a bulk crystal, in our DFT code (1 atoms): 5 s on 8 vCPUs (AMD EPYC).", "PBEsol single point, in our DFT code, in which at least one calculation stopped for want of memory: 580 s on 32 vCPUs (AMD EPYC 9755).", "PBEsol single point, in our DFT code, 3 runs (75 to 206 atoms): 35 to 107 s each on one H100.", "RPBE relaxation of a bulk crystal, in our DFT code (1 atoms): 5 s on 8 vCPUs (AMD EPYC).", "RPBE single point, in our DFT code, 3 runs (75 to 206 atoms): 36 to 106 s each on one H100.", "r²SCAN relaxation of one of the parted halves, in our DFT code (75 atoms): 209 s on 16 vCPUs (AMD EPYC).", "r²SCAN single point, in our DFT code, in which at least one calculation stopped for want of memory: 536 s on 16 vCPUs (AMD EPYC).", "r²SCAN single point, in our DFT code (75 atoms): 2,284 s on 32 vCPUs (Intel Xeon).", "PBEsol single point, in our DFT code, in which at least one calculation stopped for want of memory: 235 s on 16 vCPUs (AMD EPYC).", "RPBE single point, in our DFT code, in which at least one calculation stopped for want of memory: 422 s on 16 vCPUs (Intel Xeon).", "r²SCAN transmission in our DFT code (356 atoms): 294 s on one H100.", "PBEsol transmission in our DFT code (356 atoms): 202 s on one H100.", "LAK transmission in our DFT code (356 atoms): 280 s on one H100.", "PBEsol+SOC transmission in our DFT code (356 atoms): 1,133 s on one H100."]}